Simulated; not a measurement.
{"formula": "Ti4GaPN2", "space_group": "P-6m2", "property": "Bader charges", "method": {"name": "r²SCAN, with Bader's analysis of the density", "program": "our DFT code", "known_error": "In our tests on over 100 crystals, our DFT code's and VASP's mean charges of an element differed by 0.01 e in the median, and by about 0.3 e at most, in perchlorates, where our DFT code's match a calculation with all the electrons."}, "notes": ["Sites are numbered by element in the order of the structure's list, and are given only where an element's atoms differ by 0.05 e or more.", "A Bader charge is not an oxidation state: in a salt it's usually smaller, and in an alloy it also counts how the atoms share the space.", "Our own script averages the atoms' charges, and gives any maximum of the density on a bond between two like atoms of a non-metal or metalloid to those atoms.", "Electrons between the atoms, as in an electride, count as an atom's unless the density has a maximum there."], "structure": {"cell": {"a": 3.077, "c": 12.246}, "sites": [["Ti", "2g", 0, 0, 0.3602], ["Ti", "2h", "1/3", "2/3", 0.1748], ["Ga", "1a", 0, 0, 0], ["P", "1d", "1/3", "2/3", 0.5], ["N", "2i", "2/3", "1/3", 0.264]], "relaxed_in": "r²SCAN", "starting_structure": "a calculated one from the Open Quantum Materials Database"}, "values": {"mean_charges_e": {"Ti": 1.54, "Ga": -1.01, "P": -1.37, "N": -1.89}, "charges_of_unlike_sites_e": {"Ti1": 1.59, "Ti2": 1.49}, "mean_basin_volumes_Å3": {"Ti": 9.2, "Ga": 21.7, "P": 18.4, "N": 11.7}}, "ground_state": {"method": "r²SCAN", "program": "our DFT code", "energy_above_hull_meV_per_atom": 51, "magnetic_order": "none"}, "run_times": {"this_property": ["Our DFT code, r²SCAN single point with Bader charges (8 atoms, 1,024 k-points): 41 s on 4 vCPUs (Intel Xeon)."]}}